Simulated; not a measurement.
{"formula": "BaRuO4", "space_group": "P2_1/c", "property": "vacancy", "of": {"defect": "Ba vacancy", "charge": 0}, "method": {"name": "r²SCAN supercell, relaxed in a fixed cell", "program": "dft", "known_error": "In 25 pure metals the vacancy's energy was 0.3 eV from the measured one on average and up to 1.1 eV off, and five vacancies other than O's in compounds with a gap were 0.2 to 1.1 eV too low; no alloy or metallic compound was checked, and of magnetic compounds only two oxides, whose O vacancies were 0.3 and 0.9 eV too high."}, "notes": ["It is in an antiferromagnetic supercell of 96 atoms that repeats every 12.0 Å.", "In the compound the chemical potential of Ba is at most its element's, and wherever it is lower, the vacancy costs less by as much.", "Only the neutral defect was calculated, though in a crystal with a gap a charged one may cost less.", "The remaining notes are on the crystal's structure and ground state.", "r²SCAN can choose the wrong magnetic order, or give one to a crystal that really has none."], "caution": "Some of these results are doubtful; see the notes after them.", "structure": {"cell": {"a": 7.259, "b": 7.825, "c": 9.084, "beta": 126.69}, "sites": [["Ba", "4e", 0.1707, 0.1571, 0.2771], ["Ru", "4e", 0.3103, 0.6698, 0.1965], ["O", "4e", 0.1079, 0.6602, 0.6124], ["O", "4e", 0.1976, 0.5028, 0.251], ["O", "4e", 0.3222, 0.621, 0.0111], ["O", "4e", 0.4034, 0.2264, 0.1272]], "relaxed_in": "r²SCAN", "starting_structure": "a calculated one from the Alexandria database"}, "values": {"formation_energy_with_its_atom_put_in_its_element_eV": 8.09, "the_same_with_no_atom_moved_eV": 8.73, "element_as": "bcc Ba (space group Im-3m)", "change_of_net_moment_muB": null}, "ground_state": {"method": "r²SCAN", "program": "dft", "energy_above_hull_meV_per_atom": 2, "magnetic_order": "antiferromagnetic"}, "notes_on_the_results": {"notes": ["Relaxing moves the nearest atoms: 9 O by between 0.04 Å inwards and 0.39 Å outwards. The distances that shorten by 0.4 Å or more, to under 3.6 Å, are 2 Ba–O from 3.39 to 2.91 Å and 2 O–O from 4.00 to 3.59 Å.", "It has a net moment of 0.78 μB. This cell's electrons don't divide between the spins in whole numbers, as a lone defect's would, so its moment is unsure. The crystal's gap in r²SCAN is 1.19 eV, and the vacancy leaves 2.0 empty states about 0.1 eV above the valence band. Further empty levels lie down to about 0.1 eV under the conduction band, and its filled levels lie up to about 0.1 eV above the valence band.", "Many real oxides, nitrides and halides trap a hole on one or two anions beside a cation's vacancy, and a functional without exact exchange tends to spread it. So such a vacancy's empty levels may lie much deeper in the gap, and nothing here shows that it is a shallow acceptor.", "One Ba lies 7.8 Å away, about as far as the supercell reaches, yet its bond to one O, which is 8.1 Å from the defect, goes from 2.98 to 3.21 Å. So the distortion may be that of the defect and its copies together, and a lone one's may differ. A learned potential (PET-OMat) gave DFT its first guess, and found no other low minimum by pushing the atoms around this vacancy. From the undistorted crystal, DFT reached the same energy. Four further starting structures for DFT had a new bond between two of the vacancy's anions. Those gave no clearly lower form. Also relaxed: the same site from a starting structure with bonded anions, 2.38 eV higher (its largest move is O's 1.33 Å and its shortest new contact is O–O at 1.43 Å); the same site from a starting structure with bonded anions, 2.42 eV higher (its largest move is O's 1.52 Å and its shortest new contact is O–O at 1.41 Å); the same site from a starting structure with bonded anions, 2.45 eV higher (its largest move is O's 1.56 Å and its shortest new contact is O–O at 1.42 Å).", "The remaining notes are on the crystal's structure and ground state.", "Without a U, the gap in r²SCAN of a compound with moments on an open d shell can be several times too narrow.", "The ground state leaves out spin–orbit coupling, which is strong on Ru, and can change or remove the moments, and with them the order and any gap."]}, "run_times": {"this_property": ["The learned potential PET-OMat, relaxations of a supercell with a vacancy (95 atoms, 1 defect position): 5.4 min on 16 vCPUs (AMD EPYC).", "r²SCAN relaxation in a fixed cell, 7 runs (4 k-points, spin-polarised): from 89 s (96 atoms, 6 steps) to 5.1 min (95 atoms, 18 steps) on 16 vCPUs, summing to 20 min.", "r²SCAN single point, 10 runs (spin-polarised): from 18 s (48 atoms, 24 k-points) to 5.3 min (95 atoms, 12 k-points) on 16 vCPUs (AMD EPYC), summing to 14 min.", "Together these used 10 vCPU-hours.", "Its runs, timed or not, include those on the perfect crystal, but not any shared ones behind its element's energy."]}}